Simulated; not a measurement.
{"formula": "Tl9CeTe6", "space_group": "I4/m", "property": "electric field gradients and quadrupole couplings", "method": {"name": "r²SCAN+rVV10", "program": "dft", "known_error": "In our tests on 74 crystals, none a known magnet or with a U, 83 quadrupole couplings lay typically 10% from the measured ones, but small ones can be far off, and in four salts with nearly degenerate d orbitals Fe's Mössbauer splittings were mostly 1.6 to 3 times too large."}, "notes": ["The gradients are for atoms at rest. Vzz is the tensor's principal value of largest size. A site's number counts its element's sites in the structure's order.", "Spin–orbit coupling is left out, which can move the gradients at and beside Tl, Ce and Te. In our tests it moved some heavy elements' by next to nothing, and Bi's in Bi₂Se₃ by over half.", "We haven't compared a gradient at Tl1 and Tl2 with measurement, so the known error doesn't cover it.", "The gradients are those of the magnetic state, whose order, uneven filling of the orbitals or slight distortion can give a site a gradient or an asymmetry that the structure's symmetry forbids. Where it makes a site's atoms differ, the largest is given.", "The remaining notes are on the crystal's structure and ground state.", "r²SCAN leaves the 4f electron of trivalent Ce at the Fermi level, which can make an insulator a metal. A partly filled 4f shell has several states in r²SCAN, and a calculation can end in one that is up to 0.1 eV per atom above the lowest.", "Beside the open 4f shell of trivalent Ce, Eu or Yb, the gap in r²SCAN+rVV10 usually opens at the 4f levels, and was 4 to 8 times too narrow in our tests on five oxides.", "With spin–orbit coupling a gap in r²SCAN+rVV10 is usually too narrow, so it needn't be nearer the real one than the gap without.", "r²SCAN+rVV10 can choose the wrong magnetic order, or give one to a crystal that really has none."], "caution": "The crystal's structure or ground state is in some doubt; see the notes after the results.", "structure": {"cell": {"a": 8.924, "c": 13.222}, "sites": [["Tl", "2a", 0, 0, 0], ["Tl", "16i", 0.1367, 0.3428, 0.16], ["Ce", "2b", 0, 0, 0.5], ["Te", "4e", 0, 0, 0.2596], ["Te", "8h", 0.1711, 0.6531, 0]], "relaxed_in": "r²SCAN+rVV10", "starting_structure": "a calculated one from the Materials Project"}, "values": {"sites": {"Tl1": {"Vzz_1e21_V_per_m2": -2.77, "asymmetry": 0.0}, "Tl2": {"Vzz_1e21_V_per_m2": -11.7, "asymmetry": 0.51}, "Ce": {"Vzz_1e21_V_per_m2": null}, "Te1": {"Vzz_1e21_V_per_m2": -7.22, "asymmetry": 0.0, "Vzz_axis": "along c (along its bonds to Ce and Tl)"}, "Te2": {"Vzz_1e21_V_per_m2": -8.16, "asymmetry": 0.7, "Vzz_axis": "at right angles to c (towards a neighbouring Ce)"}}}, "ground_state": {"method": "r²SCAN+rVV10", "program": "dft", "energy_above_hull_meV_per_atom": 0, "magnetic_order": "ferromagnetic", "kind_of_order_is_decided_in_this_method": false}, "notes_on_the_results": {"notes": ["In 10²¹ V/m², Vzz comes out as −4.49 (asymmetry 0.00) at Ce. That isn't given as a value, since the f shell may be partly filled, and this calculation can't be relied on for which of its orbitals are filled.", "The remaining notes are on the crystal's structure and ground state.", "The magnetic order is undecided, since the lowest states are too close to rank with confidence. The spins lie 8.9 Å or more apart and hardly couple, so they would be paramagnetic at all but the lowest temperatures."]}, "run_times": {"this_property": ["r²SCAN+rVV10 single point with electric field gradients, 2 runs (16 atoms, 108 k-points, spin-polarised): 97 s to 2.1 min each on 16 vCPUs (AMD EPYC).", "r²SCAN+rVV10 single point (16 atoms, 108 k-points, spin-polarised): 1.8 min on 16 vCPUs (AMD EPYC).", "Together these used 87 vCPU-minutes."]}}